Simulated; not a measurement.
{"formula": "RbLiNp2Se4", "space_group": "Cmcm", "property": "electric field gradients and quadrupole couplings", "method": {"name": "r²SCAN+rVV10", "program": "dft", "known_error": "In our tests on 74 crystals, none a known magnet or with a U, 83 quadrupole couplings lay typically 10% from the measured ones, but small ones can be far off, and in four salts with nearly degenerate d orbitals Fe's Mössbauer splittings were mostly 1.6 to 3 times too large."}, "notes": ["The gradients are for atoms at rest. Vzz is the tensor's principal value of largest size. A coupling is the size of eQVzz/h, for the isotope's tabulated quadrupole moment Q (Stone, IAEA, INDC(NDS)-0833, 2021). A site's number counts its element's sites in the structure's order.", "Spin–orbit coupling is left out, which can move the gradients at and beside Np. In our tests it moved some heavy elements' by next to nothing, and Bi's in Bi₂Se₃ by over half.", "The gradients are those of the magnetic state, whose order, uneven filling of the orbitals or slight distortion can give a site a gradient or an asymmetry that the structure's symmetry forbids. Where it makes a site's atoms differ, the largest is given. An NQR line leaves out the hyperfine field of that order, which would split it.", "The remaining notes are on the crystal's structure and ground state.", "A partly filled 5f shell has several states in r²SCAN, and a calculation can end in one that is up to 0.1 eV per atom above the lowest, with another gap and another ranking of the magnetic orders.", "The ground state's moments on neptunium are the spins alone, without the orbital moments that spin–orbit coupling brings. The real moments on neptunium, and their order, may be quite different, or they may vanish.", "r²SCAN puts the filled 5f levels of neptunium too high and the empty ones too low, so the real gap may be much wider than r²SCAN's.", "With spin–orbit coupling a gap in r²SCAN+rVV10 is usually too narrow, so it needn't be nearer the real one than the gap without.", "r²SCAN+rVV10 can choose the wrong magnetic order, or give one to a crystal that really has none."], "caution": "Some of these results are doubtful; see the notes after them.", "structure": {"cell": {"a": 4.284, "b": 14.325, "c": 14.781}, "sites": [["Rb", "4c", 0, 0.1079, 0.25], ["Li", "4c", 0, 0.8338, 0.25], ["Np", "8f", 0, 0.3668, 0.0602], ["Se", "4a", 0, 0, 0], ["Se", "4c", 0, 0.4247, 0.25], ["Se", "8f", 0, 0.263, 0.6099]], "relaxed_in": "r²SCAN+rVV10", "starting_structure": "a calculated one from the Alexandria database"}, "values": {"sites": {"Rb": {"Vzz_1e21_V_per_m2": 1.42, "asymmetry": 0.83, "isotope": "87Rb", "quadrupole_coupling_size_MHz": 4.57, "highest_NQR_line_MHz": 2.54}, "Li": {"Vzz_1e21_V_per_m2": -0.058, "asymmetry": 0.26, "Vzz_axis": "along a", "isotope": "7Li", "quadrupole_coupling_size_MHz": 0.056, "highest_NQR_line_MHz": 0.028}, "Np": {"Vzz_1e21_V_per_m2": null}, "Se1": {"Vzz_1e21_V_per_m2": 2.77, "asymmetry": 0.78}, "Se2": {"Vzz_1e21_V_per_m2": 1.45, "asymmetry": 0.75}, "Se3": {"Vzz_1e21_V_per_m2": 1.78, "asymmetry": 0.78}}}, "ground_state": {"method": "r²SCAN+rVV10", "program": "dft", "energy_above_hull_meV_per_atom": 0, "magnetic_order": "antiferromagnetic"}, "notes_on_the_results": {"notes": ["In 10²¹ V/m², Vzz comes out as +6.86 (asymmetry 0.21) at Np. That isn't given as a value, since the f shell may be partly filled, and this calculation can't be relied on for which of its orbitals are filled.", "Where the asymmetry is near 1, Vzz's sign and axis say little."]}, "run_times": {"this_property": ["r²SCAN+rVV10 single point with electric field gradients (16 atoms, 96 k-points, spin-polarised): 7.8 min on 16 vCPUs (Intel Xeon)."]}}